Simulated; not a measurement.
{"property": "adsorption energy", "adsorbate": "Hhfac", "adsorbate_name": "hexafluoroacetylacetone (enol)", "adsorbate_formula": "C5H2F6O2", "surface": "bare NiAl(110)", "series": ["Adsorption of Hhfac on bare silicides and aluminides, changing the compound"], "definition": "The energy of the slab with one adsorbate, less those of the relaxed clean slab and the free adsorbate, so that a negative one means binding. It has no zero-point, thermal or spin–orbit term.", "method": "Plane-wave PAW DFT, with a dipole correction and Gaussian smearing of 0.2 eV, extrapolated to none. r²SCAN+rVV10 relaxed the slabs at a cutoff of 570 eV with a shifted 2×2 mesh, and their energies are single points with a Γ-centred 3×3 mesh. rev-vdW-DF2 and vdW-DF2 each relaxed the lowest structure and its references again, with no search of its own (so a looser form may be lower in it) and with the slab scaled to its own lattice, at 510 eV (570 for vdW-DF2). The free adsorbate is in a box, at Γ with 0.01 eV of smearing, relaxed from a conformer that the learned potential OrbMol chose. The DFT code's cutoffs are the middle of a smooth edge, and its single points have its search for lower electronic states. The slab's runs have no spin.", "slab": "The slab was cut from the bulk crystal, with 4 atomic layers. The lowest 2 are held at the bulk's places. Its cell has 32 Ni and 32 Al, and one adsorbate on one side, which is 1.08 per nm².", "search": "The learned potential PET-MAD with D3 and another learned potential proposed poses from 240 starts and 48 further moves. DFT took a few steps in 10 trials, and went on to relax 3. The search was for the whole molecule, and didn't look for its reactions, whose products may lie much lower. Starts were put in contact, so a barrier may lie between the gas and a structure here.", "known_errors": "Against 16 measured energies of NH₃ and small organic molecules on Cu, Ag, Au and Pt, r²SCAN+rVV10 failed our check. It missed them by 0.22 eV on average (31% of their mean), always binding too strongly, and changes between like cases by 0.22 eV (42%). The other methods' errors in the energies were 11% in rev-vdW-DF2, 34% in vdW-DF2 and 55% in RPBE (4 cases). None of those adsorbates had F. Against the RPA on its own structures, on Cu, Ru, Mo and TiN, r²SCAN+rVV10 bound molecules more strongly by 0.42 eV on average (44%, in 38 cases), and atoms and radicals by 0.45 eV (12%, in 17). rev-vdW-DF2 did so by 21% and 13%. In 70 random cases, two searches that were at least as thorough as this one differed by over 0.05 eV in five (by up to 1.2 eV, or about 50%), and in a sixth only one of them found a minimum with the molecule whole. So a lower structure is missed in a few per cent or more. In 25 cases, 1.3 to 2 times the area moved the energy by 0.02 eV on average (1%), and 0.19 at most. On ten metallic faces two more held layers moved CO's and O's energies by 0.06 eV on average (2%), and by 0.13 at most.", "adsorption_energy_eV": {"r²SCAN+rVV10": -1.62, "rev-vdW-DF2": -1.34, "vdW-DF2": -0.47}, "agreement": "The 3 functionals agree on the sign. They span 1.15 eV, or 71% of r²SCAN+rVV10's value.", "log10_of_the_desorption_rate_per_s": {"about": "Only an estimate, which takes the binding energy for the barrier. Its prefactor of 1e16 per second is assumed, and could be off by two or three powers of ten. Each 0.1 eV of error in the energy is about another, and r²SCAN+rVV10 mostly binds too strongly, so the true rate is probably higher, and may lie outside the range. A reaction may come first.", "150 °C": {"r²SCAN+rVV10": -3, "range_over_the_functionals": [-3, 10]}, "300 °C": {"r²SCAN+rVV10": 2, "range_over_the_functionals": [2, 12]}}, "in_r²SCAN+rVV10": {"geometry": {"about": "A bond here is a distance within 0.4 Å of the sum of two covalent radii, or 0.3 Å with H.", "binding": "2 of its O are each bonded to 1 Al of the surface; 3 of its C are each bonded to 1 Ni of the surface.", "bonds_to_the_surface": {"adsorbate O (which had bonds to 1 C) to surface Al": {"ang": [1.85], "bond_index_ICOBI": [0.47]}, "adsorbate C (which had bonds to 2 C and 1 O) to surface Ni": {"ang": [2.0, 2.01], "bond_index_ICOBI": [0.33, 0.39]}, "adsorbate O (which had bonds to 1 C and 1 H) to surface Al": {"ang": [1.89], "bond_index_ICOBI": [0.37]}, "adsorbate C (which had bonds to 2 C and 1 H) to surface Ni": {"ang": [2.07], "bond_index_ICOBI": [0.27]}}, "height_of_its_lowest_C_over_the_outermost_Al_and_Ni_ang": 1.86, "its_most_changed_bonds_free_and_adsorbed_ang": {"C–O": [[1.307, 1.482], [1.233, 1.381]], "C–C": [[1.363, 1.484], [1.541, 1.52], [1.428, 1.434], [1.518, 1.518]], "C–F": [[1.324, 1.342], [1.338, 1.351], [1.345, 1.356], [1.337, 1.344]]}, "largest_move_in_the_slab_but_for_H_ang": {"Ni": 0.35}, "shortest_distance_to_its_periodic_images_ang": 4.78}, "parts_of_the_energy_eV": {"straining_the_slab": 0.79, "straining_the_adsorbate": 3.59, "between_its_periodic_images_without_the_slab": -0.02, "joining_the_two_in_those_shapes": -5.98}, "rVV10's_term_within_the_whole_eV": -0.71, "bader_charges_e": {"net_on_the_adsorbate's_atoms": -1.69, "at_its_closest_bonds_before_and_after": {"adsorbate O (which had bonds to 1 C)": [-1.15, -1.33], "adsorbate C (which had bonds to 2 C and 1 O)": [1.0, 0.48], "adsorbate O (which had bonds to 1 C and 1 H)": [-1.16, -1.27], "surface Al": [1.51, 1.91]}}, "dipole_of_the_free_adsorbate_debye": 0.79, "work_function_clean_and_covered_eV": [4.87, 5.06], "d_band_centre_of_the_clean_site_from_the_fermi_level_eV": {"Ni": -1.65}, "other_relaxed_structures": [{"binding": "2 of its O are each bonded to 1 Al of the surface; 3 of its C are each bonded to 1 Ni of the surface.", "closest_bonds": ["adsorbate O (which had bonds to 1 C) to surface Al, 1.80 Å", "adsorbate C (which had bonds to 2 C and 1 O) to surface Ni, 1.95 Å"], "energy_from_the_same_zero_eV": -1.53}, {"binding": "1 of its O is bonded to 1 Al of the surface; 2 of its C are each bonded to 1 Ni of the surface; 1 of its C is bonded to 1 Al of the surface; 1 of its O is bonded to 1 Ni of the surface.", "closest_bonds": ["adsorbate O (which had bonds to 1 C) to surface Al, 1.82 Å", "adsorbate C (which had bonds to 2 C and 1 O) to surface Ni, 2.08 Å"], "energy_from_the_same_zero_eV": -1.36}], "structure": {"about": "In Å, from the slab's nearest atom, with z along the outward normal.", "cell_ang": [[11.43, 0.0, 0.0], [-5.715, 8.082, 0.0], [0.0, 0.0, 27.0]], "adsorbate": ["O 0.63 0.47 1.67", "C 0.93 1.82 1.66", "C 2.26 2.34 1.63", "C 3.51 1.53 1.53", "O 3.14 0.10 1.59", "C 4.42 1.75 2.73", "F 4.79 3.04 2.83", "F 5.52 1.00 2.67", "F 3.79 1.43 3.88", "C -0.01 2.56 2.60", "F -1.30 2.24 2.41", "F 0.29 2.26 3.87", "F 0.09 3.91 2.48", "H 2.39 3.31 2.10", "H 2.24 0.00 2.01"], "nearest_atoms_of_the_slab": ["Al 0.00 0.00 0.00", "Al 2.92 -0.13 -0.28", "Ni 1.34 2.31 -0.23", "Ni 4.24 2.01 -0.28", "Al 2.89 4.18 -0.31", "Al -0.05 4.18 -0.30", "Ni -1.47 2.08 -0.47", "Al 5.78 0.04 -0.29", "Ni 4.35 -2.00 -0.53", "Ni 1.38 -2.03 -0.50", "Al 5.73 4.05 -0.23", "Al -2.86 4.12 -0.25", "Ni 7.23 2.06 -0.45", "Al -2.83 0.02 -0.23", "Ni -1.39 -1.98 -0.44"]}}, "as_the_other_functionals_relaxed_it": {"rev-vdW-DF2": {"lattice_longer_by_percent": 0.8, "bond_from_its_O_to_Al_ang": 1.87}, "vdW-DF2": {"lattice_longer_by_percent": 2.8, "bond_from_its_O_to_Al_ang": 1.86}}, "orbital_levels_from_the_vacuum_eV": {"about": "An empty level within 1.2 eV of the vacuum is left out.", "r²SCAN+rVV10": {"free_adsorbate": {"highest_filled": -7.6, "lowest_empty": -3.84}}}, "runs_below": "They are those on the slab with its adsorbate, and any that ran out of memory. The references' had like inputs, and are left out with their warnings. The first steps were stopped after six on purpose, which the DFT code can call a failure.", "run_times": ["relaxations with a learned potential, and not DFT (79 atoms): 51 s on one shared H100.", "search for poses with the learned potential PET-MAD-S 1.6.0 and D3 (79 atoms): 582 s on 16 vCPUs (Intel Xeon).", "r²SCAN+rVV10 first steps from several poses in the DFT code, 3 runs (79 atoms): 168 to 675 s each on 8 vCPUs (AMD EPYC, Intel Xeon).", "r²SCAN+rVV10 relaxation, 3 runs (79 atoms): 83 to 99 s each on 8 vCPUs (AMD EPYC, Intel Xeon).", "r²SCAN+rVV10 single point, 3 runs (79 atoms): 324 to 723 s each on 8 vCPUs (AMD EPYC, Intel Xeon).", "rev-vdW-DF2 relaxation (79 atoms): 108 s on 8 vCPUs (AMD EPYC).", "rev-vdW-DF2 single point (79 atoms): 62 s on 8 vCPUs (AMD EPYC).", "vdW-DF2 relaxation (79 atoms): 282 s on 8 vCPUs (AMD EPYC).", "vdW-DF2 single point (79 atoms): 77 s on 8 vCPUs (AMD EPYC)."]}